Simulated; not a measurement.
{"subject": "Diffusion of Ti along the coincidence interface of Cu(111) with O-terminated α-quartz SiO2(0001)", "series": ["Solutes and the host's own atoms diffusing along the coincidence interface of Cu(111) with O-terminated α-quartz SiO2(0001), in which the moving element changes", "Diffusion of Ti along interfaces of Cu (fcc), in which the liner or cap changes"], "method": "Plane-wave PAW r²SCAN, at a cutoff of 540 eV, with no spin–orbit coupling, zero-point energy, tunnelling or entropy. The periodic cell has 138 sites and one defect, 8.8 Å from its images. Its size is fixed, as are the atoms at its second interface, 14.3 Å away through the Cu and 10.8 Å on the other side. The perfect crystal's cell has 108 sites, and meshes that are about as dense. A learned potential proposed the defect's forms and the hops between them, some of several atoms at once, from 4.5 Å into the Cu, where heights are negative, to 1.0 Å beyond the interface. The guest wasn't tried on the sites of the SiO2 or inside that, where it may lie lower. An optimiser of ours then relaxed on r²SCAN's forces the forms that might be lowest, and the forms and saddles of the lowest routes, aiming at 0.03 eV/Å, on 6 k-points and with a Gaussian smearing of 0.25 eV. It passed by those of the host's hops that the potential, corrected by the case's DFT results, put about 0.3 eV or more under their route's top. Hops in which atoms pass from site to site in a ring round the cell were left out. Each relaxed hop was traced from end to end, in steps that move no atom by more than about 1 Å, so a short one may have no points but its ends and its top. No frequencies were calculated. Each energy is a single point on 36 k-points, with a search for lower electronic states, extrapolated from a smearing of 0.15 eV. There the program solves a few k-points and interpolates to the rest, and the search's trials take a coarser mesh. The other methods are such single points on r²SCAN's deciding structures, on 36 k-points, scaled to their own volume of Cu: PBEsol (510 eV, lengths × 0.9964) and RPBE (510 eV, lengths × 1.0269). Lengths, charges and moments are r²SCAN's. A route is a chain of hops that carries Ti on without end, at least partly along the named direction, and its migration barrier is its highest point over that defect's lowest form. A guest and its vacancy or extra atom travel together, within about half the cell's width, so routes on which they part are left out. Each activation energy counts from the lowest state in its own cell, so where the interface binds the mover it can have a higher one than the crystal and still carry more. An activation energy adds the cost of forming that defect from the lowest state of Ti in the same cell, with the host's atoms taken from or given to the perfect crystal.", "known_errors": "In random cases without a gap, a second search, twice as hard and on another potential, changed the easiest direction's value by 0.03 eV on average (2% of the mean value), and by over 0.1 eV in 4 of 32, and the other direction's by 0.02 eV on average (1% of the mean value), and by over 0.1 eV in 3 of 32. In tests, mostly of metals' grain boundaries, a new search in a cell of about twice the area changed the easiest direction's value by 0.15 eV on average (8% of the mean value), and by over 0.1 eV in 7 of 12, and the other direction's by 0.13 eV on average (6% of the mean value), and by over 0.1 eV in 3 of 11. One ordered boundary or interface at 0 K isn't a real one, which is more disordered and has many routes.", "lab_check": "This sort missed its lab check, of activation energies along wires' interfaces. Differences between liners or caps were off by 0.39 eV, or 128% of their measured size. Real liners and caps are often amorphous, and ours are crystals.", "clean_interface": {"method": "r²SCAN", "surface_cells_of_wire_and_partner": [4, 1], "angle_between_their_shortest_lattice_vectors_deg": 0.0, "wire_strain_percent": 0, "partner_principal_strains_percent": [2.8, 2.8], "wire_thickness_A": 14.3, "partner_thickness_A": 10.9, "wire_atoms_in_a_full_layer": 12, "wire_atoms_added_at_the_interface": 3, "wires_outer_layers": [{"atoms": 3, "spacing_from_the_partners_first_layer_A": 0.12}, {"atoms": 12, "spacing_from_the_partners_first_layer_A": 2.1}], "pairs_across_the_interface": {"Cu-O": {"shortest_A": 1.81, "within_2.38_A": {"pairs_per_nm2": 18.1, "mean_A": 1.93}}, "Cu-Si": {"shortest_A": 2.73, "within_2.92_A": {"pairs_per_nm2": 9.0, "mean_A": 2.76}}}, "work_of_separation_J_m2": 4.25, "parted_face": "The faces keep the interface's own arrangement or number of atoms, so they aren't both perfect.", "work_of_adhesion_against_a_perfect_face_J_m2": 3.77, "work_of_parting_one_layer_within_the_wire_J_m2": 3.17, "bonds_that_the_partners_bare_face_formed_A": {"O-O": [1.61, 1.61, 1.61]}, "found_by": "learned potentials' searches over translations and the number of the wire's atoms, with the lowest forms relaxed in r²SCAN. The orientation and termination were chosen, and the interface was kept sharp."}, "doubts": ["Some of these results are doubtful; see the notes after them."], "in_the_perfect_crystal": [{"defect": "Ti on a site", "searched": {"PET-MAD": {"starts": 5, "forms": 1}, "r²SCAN": {"forms": 1}}, "forms": [{"form": "A", "Ti": {"neighbours_A": {"Cu": [2.57, 2.57, 2.57, 2.57, 2.57, 2.57, 2.57, 2.57, 2.57, 2.57, 2.57, 2.58]}, "next_atom_beyond_those_A": 3.57, "Voronoi_volume_A3": 12.0, "from_the_nearest_Cu_site_A": 0.0, "Bader_charge_e": 1.39, "moment_muB": 0.0}, "over_the_lowest_form_eV": {"r²SCAN": 0.0}}], "lowest_form_over_the_lowest_state_of_Ti_here_eV": {"r²SCAN": 0.0, "PBEsol": 0.0, "RPBE": 0.0}}, {"defect": "Ti in place of Cu, with one Cu vacancy", "searched": {"PET-MAD": {"starts": 20, "forms": 7, "paths": 17}, "r²SCAN": {"forms": 7, "paths": 2, "further_tops_looked_at": 4}}, "forms": [{"form": "A", "Ti": {"neighbours_A": {"Cu": [2.57, 2.57, 2.57, 2.57, 2.57, 2.57, 2.57, 2.57, 2.58, 2.58, 2.58, 2.58]}, "next_atom_beyond_those_A": 3.56, "Voronoi_volume_A3": 12.1, "from_the_nearest_Cu_site_A": 0.0, "Bader_charge_e": 1.39, "moment_muB": 0.0}, "emptiest_Cu_site_before_it_was_emptied": {"neighbours_A": {"Cu": [2.53, 2.53, 2.53, 2.53, 2.53, 2.53, 2.53, 2.53, 2.53, 2.53, 2.53, 2.53]}, "next_atom_beyond_those_A": 3.58, "Voronoi_volume_A3": 11.4}, "nearest_atom_to_that_site_now_A": 2.48, "Ti_to_that_A": 6.69, "over_the_lowest_form_eV": {"r²SCAN": 0.0}}, {"form": "B", "Ti": {"neighbours_A": {"Cu": [2.52, 2.53, 2.53, 2.53, 2.56, 2.56, 2.63, 2.63, 2.63, 2.63, 2.67]}, "next_atom_beyond_those_A": 3.39, "Voronoi_volume_A3": 13.3, "from_the_nearest_Cu_site_A": 0.17, "Bader_charge_e": 1.39, "moment_muB": 0.0}, "emptiest_Cu_site_before_it_was_emptied": {"neighbours_A": {"Cu": [2.53, 2.53, 2.53, 2.53, 2.53, 2.53, 2.53, 2.53, 2.53, 2.53, 2.53, 2.53]}, "next_atom_beyond_those_A": 3.58, "Voronoi_volume_A3": 11.4}, "nearest_atom_to_that_site_now_A": 2.36, "Ti_to_that_A": 2.36, "over_the_lowest_form_eV": {"r²SCAN": 0.01}}, {"form": "C", "Ti": {"neighbours_A": {"Cu": [2.57, 2.57, 2.57, 2.57, 2.57, 2.57, 2.57, 2.57, 2.57, 2.57, 2.58, 2.58]}, "next_atom_beyond_those_A": 3.56, "Voronoi_volume_A3": 12.0, "from_the_nearest_Cu_site_A": 0.0, "Bader_charge_e": 1.39, "moment_muB": 0.0}, "emptiest_Cu_site_before_it_was_emptied": {"neighbours_A": {"Cu": [2.53, 2.53, 2.53, 2.53, 2.53, 2.53, 2.53, 2.53, 2.53, 2.53, 2.53, 2.53]}, "next_atom_beyond_those_A": 3.58, "Voronoi_volume_A3": 11.4}, "nearest_atom_to_that_site_now_A": 2.49, "Ti_to_that_A": 5.65, "over_the_lowest_form_eV": {"r²SCAN": 0.05}}, {"form": "D", "Ti": {"neighbours_A": {"Cu": [2.56, 2.56, 2.57, 2.57, 2.57, 2.57, 2.57, 2.57, 2.57, 2.57, 2.57, 2.57]}, "next_atom_beyond_those_A": 3.56, "Voronoi_volume_A3": 12.0, "from_the_nearest_Cu_site_A": 0.0, "Bader_charge_e": 1.39, "moment_muB": 0.0}, "emptiest_Cu_site_before_it_was_emptied": {"neighbours_A": {"Cu": [2.53, 2.53, 2.53, 2.53, 2.53, 2.53, 2.53, 2.53, 2.53, 2.53, 2.53, 2.53]}, "next_atom_beyond_those_A": 3.58, "Voronoi_volume_A3": 11.4}, "nearest_atom_to_that_site_now_A": 2.49, "Ti_to_that_A": 3.58, "over_the_lowest_form_eV": {"r²SCAN": 0.07}}], "lowest_form_over_the_lowest_state_of_Ti_here_eV": {"r²SCAN": 1.13, "PBEsol": 1.23, "RPBE": 0.99}, "main_hops": [{"hop": 1, "between_forms": ["B", "B"], "atoms_that_move_A": [["Ti", 2.19]], "Ti_at_the_top": {"neighbours_A": {"Cu": [2.41, 2.41, 2.41, 2.41, 2.75, 2.75, 2.75, 2.76]}, "next_atom_beyond_those_A": 3.28, "Voronoi_volume_A3": 14.9, "Bader_charge_e": 1.4, "moment_muB": 0.33}, "top_over_its_two_ends_eV": {"r²SCAN": [0.57, 0.57]}, "top_over_the_lowest_form_eV": {"r²SCAN": 0.57}}, {"hop": 2, "between_forms": ["D", "B"], "atoms_that_move_A": [["Cu", 2.42]], "Cu_at_the_top": {"neighbours_A": {"Cu": [2.33, 2.33, 2.35, 2.35, 2.67, 2.74, 2.76], "Ti": [2.69]}, "next_atom_beyond_those_A": 3.25, "Voronoi_volume_A3": 14.4, "Bader_charge_e": -0.02, "moment_muB": 0.0}, "top_over_its_two_ends_eV": {"r²SCAN": [0.67, 0.73]}, "top_over_the_lowest_form_eV": {"r²SCAN": 0.74}}], "lowest_route_in_any_direction": {"hops_in_a_repeat": 5, "repeat_A": 2.53, "highest_hop": 2, "migration_barrier_eV": {"r²SCAN": 0.74, "PBEsol": 0.74, "RPBE": 0.63}}}, {"defect": "Ti as an interstitial, or on a site beside an interstitial Cu atom", "not_calculated": "The learned potential put this defect's forms, and any routes that it found, over 1 eV above another's."}], "at_the_interface": [{"defect": "Ti on a site", "searched": {"PET-MAD": {"starts": 25, "forms": 10}, "r²SCAN": {"forms": 1}}, "forms": [{"form": "A", "Ti": {"height_A": 0.98, "neighbours_A": {"O": [1.79, 1.91, 2.0, 2.19]}, "next_atom_beyond_those_A": 2.46, "Voronoi_volume_A3": 11.3, "from_the_nearest_Cu_site_A": 1.41, "Bader_charge_e": 1.99, "moment_muB": 0.0}, "host_atoms_well_off_their_sites": 1, "over_the_lowest_form_eV": {"r²SCAN": 0.0}}], "lowest_form_over_the_lowest_state_of_Ti_here_eV": {"r²SCAN": 0.46, "PBEsol": 0.58, "RPBE": 0.5}}, {"defect": "Ti in place of Cu, with one Cu vacancy", "searched": {"PET-MAD": {"starts": 256, "forms": 238, "paths": 211}, "r²SCAN": {"forms": 19, "paths": 10, "further_tops_looked_at": 12}}, "forms": [{"form": "A", "Ti": {"height_A": 0.92, "neighbours_A": {"O": [1.8, 1.87, 1.97, 2.17]}, "next_atom_beyond_those_A": 2.42, "Voronoi_volume_A3": 11.0, "from_the_nearest_Cu_site_A": 1.29, "Bader_charge_e": 2.03, "moment_muB": 0.0}, "emptiest_Cu_site_before_it_was_emptied": {"height_A": 0.73, "neighbours_A": {"O": [1.81, 1.82]}, "next_atom_beyond_those_A": 2.44, "Voronoi_volume_A3": 13.3}, "nearest_atom_to_that_site_now_A": 1.44, "Ti_to_that_A": 4.11, "host_atoms_well_off_their_sites": 1, "over_the_lowest_form_eV": {"r²SCAN": 0.0}}, {"form": "B", "Ti": {"height_A": 0.92, "neighbours_A": {"O": [1.79, 1.88, 1.98, 2.16]}, "next_atom_beyond_those_A": 2.42, "Voronoi_volume_A3": 11.0, "from_the_nearest_Cu_site_A": 1.13, "Bader_charge_e": 2.03, "moment_muB": -0.0}, "emptiest_Cu_site_before_it_was_emptied": {"height_A": 0.73, "neighbours_A": {"O": [1.81, 1.82]}, "next_atom_beyond_those_A": 2.44, "Voronoi_volume_A3": 13.3}, "nearest_atom_to_that_site_now_A": 1.35, "Ti_to_that_A": 4.26, "host_atoms_well_off_their_sites": 4, "over_the_lowest_form_eV": {"r²SCAN": 0.04}}, {"form": "C", "Ti": {"height_A": 0.92, "neighbours_A": {"O": [1.79, 1.85, 1.97]}, "next_atom_beyond_those_A": 2.34, "Voronoi_volume_A3": 11.2, "from_the_nearest_Cu_site_A": 1.35, "Bader_charge_e": 2.01, "moment_muB": 0.0}, "emptiest_Cu_site_before_it_was_emptied": {"height_A": 0.73, "neighbours_A": {"O": [1.81, 1.82]}, "next_atom_beyond_those_A": 2.44, "Voronoi_volume_A3": 13.3}, "nearest_atom_to_that_site_now_A": 1.52, "Ti_to_that_A": 3.95, "host_atoms_well_off_their_sites": 3, "over_the_lowest_form_eV": {"r²SCAN": 0.59}}, {"form": "D", "Ti": {"height_A": 0.1, "neighbours_A": {"O": [1.86, 2.01, 2.14]}, "next_atom_beyond_those_A": 2.64, "Voronoi_volume_A3": 13.4, "from_the_nearest_Cu_site_A": 1.37, "Bader_charge_e": 1.75, "moment_muB": 0.52}, "emptiest_Cu_site_before_it_was_emptied": {"height_A": 0.73, "neighbours_A": {"O": [1.81, 1.82]}, "next_atom_beyond_those_A": 2.44, "Voronoi_volume_A3": 13.3}, "nearest_atom_to_that_site_now_A": 1.65, "Ti_to_that_A": 2.34, "host_atoms_well_off_their_sites": 4, "over_the_lowest_form_eV": {"r²SCAN": 2.24}}, {"form": "E", "Ti": {"height_A": 0.14, "neighbours_A": {"O": [1.96, 1.97, 2.04]}, "next_atom_beyond_those_A": 2.49, "Voronoi_volume_A3": 13.1, "from_the_nearest_Cu_site_A": 1.37, "Bader_charge_e": 1.77, "moment_muB": -0.0}, "emptiest_Cu_site_before_it_was_emptied": {"height_A": -1.12, "neighbours_A": {"O": [2.05]}, "next_atom_beyond_those_A": 2.52, "Voronoi_volume_A3": 11.9}, "nearest_atom_to_that_site_now_A": 2.23, "Ti_to_that_A": 3.29, "host_atoms_well_off_their_sites": 4, "over_the_lowest_form_eV": {"r²SCAN": 2.92}}, {"form": "F", "Ti": {"height_A": -0.73, "neighbours_A": {"O": [1.98, 2.07]}, "next_atom_beyond_those_A": 2.52, "Voronoi_volume_A3": 13.6, "from_the_nearest_Cu_site_A": 0.64, "Bader_charge_e": 1.63, "moment_muB": 0.52}, "emptiest_Cu_site_before_it_was_emptied": {"height_A": -1.12, "neighbours_A": {"O": [2.05]}, "next_atom_beyond_those_A": 2.52, "Voronoi_volume_A3": 11.9}, "nearest_atom_to_that_site_now_A": 1.83, "Ti_to_that_A": 2.09, "over_the_lowest_form_eV": {"r²SCAN": 3.2}}], "lowest_form_over_the_lowest_state_of_Ti_here_eV": {"r²SCAN": 0.0, "PBEsol": 0.0, "RPBE": 0.0}, "main_hops": [{"hop": 1, "between_forms": ["one that isn't listed", "one that isn't listed"], "atoms_that_move_A": [["Ti", 2.77], ["O", 1.03]], "Ti_at_the_top": {"height_A": 0.54, "neighbours_A": {"O": [1.81, 1.81]}, "next_atom_beyond_those_A": 2.41, "Voronoi_volume_A3": 14.0, "Bader_charge_e": 1.81, "moment_muB": 0.47}, "top_over_the_lowest_form_eV": {"r²SCAN": 2.28}}, {"hop": 2, "between_forms": ["C", "A"], "atoms_that_move_A": [["Ti", 3.19], ["O", 0.97], ["O", 0.97]], "Ti_at_the_top": {"height_A": 0.64, "neighbours_A": {"O": [1.76, 1.77]}, "next_atom_beyond_those_A": 2.39, "Voronoi_volume_A3": 13.2, "Bader_charge_e": 1.85, "moment_muB": 0.2}, "top_over_its_two_ends_eV": {"r²SCAN": [1.75, 2.34]}, "top_over_the_lowest_form_eV": {"r²SCAN": 2.34}}, {"hop": 3, "between_forms": ["F", "E"], "atoms_that_move_A": [["Ti", 1.31], ["O", 0.85]], "Ti_at_the_top": {"height_A": -0.42, "neighbours_A": {"O": [1.99, 2.08]}, "next_atom_beyond_those_A": 2.67, "Voronoi_volume_A3": 13.9, "Bader_charge_e": 1.62, "moment_muB": 0.85}, "top_over_its_two_ends_eV": {"r²SCAN": [0.07, 0.35]}, "top_over_the_lowest_form_eV": {"r²SCAN": 3.27}}, {"hop": 4, "between_forms": ["E", "D"], "atoms_that_move_A": [["Cu", 2.32], ["Cu", 2.13]], "Cu_at_the_top": {"height_A": -1.31, "neighbours_A": {"Cu": [2.29, 2.37, 2.38, 2.67, 2.72], "O": [2.64], "Ti": [2.83]}, "next_atom_beyond_those_A": 3.19, "Voronoi_volume_A3": 15.9, "Bader_charge_e": 0.04, "moment_muB": 0.0}, "top_over_its_two_ends_eV": {"r²SCAN": [0.49, 1.16]}, "top_over_the_lowest_form_eV": {"r²SCAN": 3.41}}], "lowest_route_along_[-101]": {"hops_in_a_repeat": 10, "repeat_A": {"[-101]": 5.06, "[1-21]": 0.0}, "highest_hop": 2, "migration_barrier_eV": {"r²SCAN": 2.34, "PBEsol": 2.3, "RPBE": 2.03}}, "lowest_route_along_[1-21]": {"highest_hop": 4, "migration_barrier_eV": {"r²SCAN": 3.41, "PBEsol": 3.6, "RPBE": 3.09}}}, {"defect": "Ti as an interstitial, or on a site beside an interstitial Cu atom", "searched": {"PET-MAD": {"starts": 200, "forms": 84, "paths": 225}, "r²SCAN": {"forms": 8, "paths": 4, "further_tops_looked_at": 10}}, "forms": [{"form": "A", "Ti": {"height_A": 1.06, "neighbours_A": {"O": [1.8, 1.86, 1.98, 2.23]}, "next_atom_beyond_those_A": 2.54, "Voronoi_volume_A3": 11.3, "from_the_nearest_Cu_site_A": 1.53, "Bader_charge_e": 2.01, "moment_muB": 0.0}, "Cu_atom_farthest_off_a_site": {"height_A": 0.54, "neighbours_A": {"O": [1.99, 2.06]}, "next_atom_beyond_those_A": 2.32, "Voronoi_volume_A3": 13.4, "from_the_nearest_Cu_site_A": 2.0}, "Ti_to_that_A": 4.7, "host_atoms_well_off_their_sites": 5, "over_the_lowest_form_eV": {"r²SCAN": 0.0}}, {"form": "B", "Ti": {"height_A": 0.99, "neighbours_A": {"O": [1.8, 1.97, 1.97, 2.16]}, "next_atom_beyond_those_A": 2.48, "Voronoi_volume_A3": 11.5, "from_the_nearest_Cu_site_A": 1.41, "Bader_charge_e": 2.02, "moment_muB": 0.0}, "Cu_atom_farthest_off_a_site": {"height_A": 0.43, "neighbours_A": {"O": [1.94, 1.94]}, "next_atom_beyond_those_A": 2.34, "Voronoi_volume_A3": 13.1, "from_the_nearest_Cu_site_A": 2.03}, "Ti_to_that_A": 4.47, "host_atoms_well_off_their_sites": 5, "over_the_lowest_form_eV": {"r²SCAN": 0.04}}, {"form": "C", "Ti": {"height_A": 0.99, "neighbours_A": {"O": [1.76, 1.93, 2.05]}, "next_atom_beyond_those_A": 2.28, "Voronoi_volume_A3": 11.5, "from_the_nearest_Cu_site_A": 1.42, "Bader_charge_e": 1.99, "moment_muB": 0.0}, "Cu_atom_farthest_off_a_site": {"height_A": 0.56, "neighbours_A": {"O": [2.01, 2.07], "Cu": [2.4, 2.42, 2.45]}, "next_atom_beyond_those_A": 2.9, "Voronoi_volume_A3": 14.1, "from_the_nearest_Cu_site_A": 2.06}, "Ti_to_that_A": 3.4, "host_atoms_well_off_their_sites": 4, "over_the_lowest_form_eV": {"r²SCAN": 0.21}}, {"form": "D", "Ti": {"height_A": 0.94, "neighbours_A": {"O": [1.76, 1.92, 1.97]}, "next_atom_beyond_those_A": 2.22, "Voronoi_volume_A3": 11.1, "from_the_nearest_Cu_site_A": 1.44, "Bader_charge_e": 2.06, "moment_muB": 0.0}, "Cu_atom_farthest_off_a_site": {"height_A": 0.58, "neighbours_A": {"O": [2.01, 2.06]}, "next_atom_beyond_those_A": 2.4, "Voronoi_volume_A3": 14.5, "from_the_nearest_Cu_site_A": 2.1}, "Ti_to_that_A": 3.37, "host_atoms_well_off_their_sites": 6, "over_the_lowest_form_eV": {"r²SCAN": 0.33}}, {"form": "E", "Ti": {"height_A": 0.82, "neighbours_A": {"O": [1.86, 1.93, 2.06]}, "next_atom_beyond_those_A": 2.48, "Voronoi_volume_A3": 11.2, "from_the_nearest_Cu_site_A": 2.16, "Bader_charge_e": 1.91, "moment_muB": -0.0}, "host_atoms_well_off_their_sites": 5, "over_the_lowest_form_eV": {"r²SCAN": 1.32}}], "lowest_form_over_the_lowest_state_of_Ti_here_eV": {"r²SCAN": 0.7, "PBEsol": 0.93, "RPBE": 0.77}, "main_hops": [{"hop": 1, "between_forms": ["A", "C"], "atoms_that_move_A": [["Ti", 2.99], ["Cu", 2.1], ["O", 0.99]], "Ti_at_the_top": {"height_A": 0.66, "neighbours_A": {"O": [1.78, 1.82]}, "next_atom_beyond_those_A": 2.43, "Voronoi_volume_A3": 13.4, "Bader_charge_e": 1.79, "moment_muB": 0.46}, "top_over_its_two_ends_eV": {"r²SCAN": [1.69, 1.48]}, "top_over_the_lowest_form_eV": {"r²SCAN": 1.69}}, {"hop": 2, "between_forms": ["D", "E"], "atoms_that_move_A": [["Ti", 2.44], ["Cu", 1.01], ["O", 0.97], ["O", 0.88]], "Ti_at_the_top": {"height_A": 0.87, "neighbours_A": {"O": [2.01, 2.02, 2.06, 2.26]}, "next_atom_beyond_those_A": 2.62, "Voronoi_volume_A3": 11.5, "Bader_charge_e": 1.88, "moment_muB": 0.75}, "top_over_its_two_ends_eV": {"r²SCAN": [1.81, 0.82]}, "top_over_the_lowest_form_eV": {"r²SCAN": 2.14}}], "lowest_route_along_[-101]": {"hops_in_a_repeat": 7, "repeat_A": {"[-101]": 5.06, "[1-21]": 0.0}, "highest_hop": 1, "migration_barrier_eV": {"r²SCAN": 1.69, "PBEsol": 1.65, "RPBE": 1.59}}, "lowest_route_along_[1-21]": {"hops_in_a_repeat": 6, "repeat_A": {"[-101]": 2.53, "[1-21]": 4.38}, "highest_hop": 2, "migration_barrier_eV": {"r²SCAN": 2.14, "PBEsol": 2.05, "RPBE": 2.24}}}], "result": {"in the perfect crystal": {"carried_in_r²SCAN_by": "Ti in place of Cu, with one Cu vacancy", "activation_energy_eV": {"r²SCAN": 1.87, "PBEsol": 1.98, "RPBE": 1.62}}, "along [-101]": {"carried_in_r²SCAN_by": "Ti in place of Cu, with one Cu vacancy", "activation_energy_eV": {"r²SCAN": 2.34, "PBEsol": 2.3, "RPBE": 2.03}}, "along [1-21]": {"carried_in_r²SCAN_by": "Ti as an interstitial, or on a site beside an interstitial Cu atom", "activation_energy_eV": {"r²SCAN": 2.84, "PBEsol": 2.97, "RPBE": 3.01}}, "segregation_energy_eV_negative_if_bound": {"r²SCAN": -3.87, "PBEsol": -3.87, "RPBE": -3.53}, "easiest_top_over_the_lowest_state_in_the_perfect_crystal_eV": {"r²SCAN": -1.53, "PBEsol": -1.57, "RPBE": -1.5}, "easiest_direction_less_the_perfect_crystal_eV": {"r²SCAN": 0.47, "PBEsol": 0.33, "RPBE": 0.41}, "agreement": "The methods agree on the sign. In r²SCAN, PBEsol and RPBE the activation energy is higher along the interface. They span 0.14 eV, or 30% of the largest.", "with_the_segregation_energy_counted": {"about": "That difference plus the segregation energy is the change in the activation energy of the flux of Ti, while it's dilute and in equilibrium with the perfect crystal. A strongly bound one soon fills its sites, and then gains less.", "easiest_direction_less_the_perfect_crystal_eV": {"r²SCAN": -3.4, "PBEsol": -3.55, "RPBE": -3.12}, "agreement": "The methods agree on the sign. In r²SCAN, PBEsol and RPBE that flux has a lower activation energy along the interface. They span 0.43 eV, or 12% of the largest."}, "log10_rates": {"about": "The common logarithm of (kT/h) exp(−E/kT), per second, with that activation energy as E. The prefactor is assumed, and entropies and correlation are left out, so it may be off by a few powers of ten.", "at_100_C": {"easiest direction": {"r²SCAN": -18.7, "PBEsol": -18.2, "RPBE": -14.5, "spread": 4.2}, "perfect crystal": {"r²SCAN": -12.4, "PBEsol": -13.9, "RPBE": -9.0, "spread": 4.9}}, "at_400_C": {"easiest direction": {"r²SCAN": -4.4, "PBEsol": -4.1, "RPBE": -2.1, "spread": 2.3}, "perfect crystal": {"r²SCAN": -0.9, "PBEsol": -1.7, "RPBE": 1.0, "spread": 2.7}}}}, "structures": {"of": "Ti in place of Cu, with one Cu vacancy, at the interface, relaxed in r²SCAN", "cell_A": [[7.585, 4.3792, 0.0], [-7.585, 4.3792, 0.0], [0.9284, 1.6236, 25.1475]], "interface_at_z_A": 12.57, "symbols": "Si Si Si O O O O O O Cu Cu Cu Cu Cu Cu Cu Cu Cu Cu Cu Cu O O O O O O Si Si Si O O O O O O Si Si Si O O O O O O Si Si Si O O O O O O Si Si Si O O O O O O Cu Cu Cu Cu Cu Cu Cu Cu Cu Cu Cu Cu Cu Cu Cu Cu Cu Cu Cu Cu Cu Cu Cu Cu Cu Cu Cu Cu Cu Cu Cu Cu Cu Cu Cu Cu Cu Cu Cu Cu Cu Cu Cu Cu Cu Cu Cu Cu Cu Cu Cu Cu Cu Cu Cu Cu Cu Cu Cu Cu Cu Cu Cu Cu Cu Cu Cu Cu Cu Cu Cu Cu Cu Ti", "lowest_form_A": [[4.91, 5.27, 21.64], [2.38, 0.89, 21.64], [7.44, 0.89, 21.64], [4.43, 3.96, 22.44], [1.9, 8.34, 22.44], [6.96, -0.42, 22.44], [2.57, 2.06, 22.78], [7.63, 2.06, 22.78], [5.1, 6.44, 22.78], [5.28, -0.58, 23.81], [3.96, 1.52, 24.16], [1.36, 1.56, 24.25], [7.8, -0.66, 24.17], [6.41, 1.56, 24.25], [2.75, 3.8, 23.81], [1.43, 5.9, 24.16], [7.81, 3.8, 23.81], [5.28, 3.72, 24.17], [3.88, 5.94, 24.25], [2.75, 8.1, 24.17], [6.49, 5.9, 24.16], [2.71, 4.26, 13.47], [7.34, 4.26, 13.52], [4.63, -0.18, 13.11], [5.16, 2.36, 13.53], [1.32, 6.5, 13.97], [7.1, -1.92, 13.53], [4.91, 0.9, 14.25], [2.31, 5.36, 14.58], [7.35, 5.57, 14.49], [3.65, 5.94, 15.27], [1.24, 1.34, 15.16], [6.51, 0.96, 14.91], [3.83, 0.8, 15.45], [1.37, 4.65, 15.74], [6.22, 5.31, 15.6], [4.77, 5.4, 16.3], [2.4, 0.91, 16.21], [7.49, 0.7, 16.25], [4.36, 3.94, 16.87], [1.95, 8.27, 16.89], [6.83, -0.54, 17.0], [2.55, 2.05, 17.33], [7.6, 2.08, 17.12], [4.9, 6.46, 17.5], [3.5, 3.18, 18.01], [0.96, 7.52, 17.94], [5.93, -1.24, 18.15], [2.55, 4.23, 18.77], [7.61, 4.23, 18.69], [5.05, -0.1, 18.84], [4.51, 2.47, 19.05], [1.88, 6.75, 19.02], [6.96, -1.99, 19.13], [4.93, 1.14, 19.86], [2.39, 5.45, 19.83], [7.45, 5.39, 19.82], [3.82, 5.76, 20.54], [1.29, 1.3, 20.51], [6.37, 1.4, 20.53], [3.83, 0.72, 20.94], [1.29, 5.03, 20.92], [6.33, 4.96, 20.9], [5.57, -2.96, 1.01], [4.29, -0.8, 1.0], [1.78, -0.79, 1.08], [0.54, 1.44, 1.02], [6.84, -0.79, 1.08], [3.04, 1.42, 1.02], [1.76, 3.58, 1.0], [0.51, 5.79, 1.01], [5.6, 1.44, 1.01], [4.31, 3.59, 1.08], [3.07, 5.82, 1.02], [6.82, 3.58, 0.99], [6.86, 5.07, 3.08], [5.59, -1.5, 3.1], [3.08, 7.26, 3.12], [1.81, 0.7, 3.09], [0.55, 2.88, 3.11], [4.34, 0.69, 3.08], [3.06, 2.88, 3.1], [1.81, 5.07, 3.08], [6.86, 0.7, 3.09], [5.6, 2.88, 3.11], [4.33, 5.08, 3.09], [0.53, 7.26, 3.09], [0.57, 8.73, 5.15], [6.89, -2.23, 5.15], [4.37, 6.55, 5.18], [3.11, -0.01, 5.17], [1.84, 2.16, 5.17], [5.62, -0.03, 5.16], [4.35, 2.17, 5.16], [3.09, 4.36, 5.16], [0.57, 4.35, 5.15], [6.89, 2.16, 5.16], [5.62, 4.36, 5.16], [1.83, 6.54, 5.15], [1.88, 8.02, 7.21], [0.61, 1.43, 7.23], [5.65, 5.82, 7.26], [4.4, -0.74, 7.27], [3.13, 1.46, 7.27], [6.91, -0.78, 7.2], [5.64, 1.45, 7.21], [4.37, 3.65, 7.22], [1.86, 3.63, 7.23], [0.59, 5.82, 7.21], [6.91, 3.64, 7.2], [3.12, 5.84, 7.24], [3.16, 7.32, 9.34], [1.91, 0.7, 9.33], [6.96, 5.11, 9.31], [5.69, -1.47, 9.35], [4.41, 0.75, 9.38], [0.61, 2.89, 9.27], [6.9, 0.68, 9.21], [5.65, 2.92, 9.24], [3.17, 2.94, 9.35], [1.89, 5.11, 9.28], [0.64, 7.31, 9.2], [4.38, 5.11, 9.33], [4.42, 6.54, 11.34], [0.64, 8.74, 11.36], [6.97, -2.18, 11.45], [5.72, 0.01, 11.41], [1.92, 2.15, 11.26], [0.6, 4.41, 11.21], [6.99, 2.15, 11.1], [4.48, 2.27, 11.45], [3.13, 4.41, 11.48], [1.88, 6.6, 11.34], [5.7, 4.4, 11.26], [3.19, 8.77, 11.49], [1.15, 3.28, 13.29], [7.13, 2.48, 13.49]], "top_of_the_easiest_route_A": [[4.91, 5.27, 21.64], [2.38, 0.89, 21.64], [7.44, 0.89, 21.64], [4.43, 3.96, 22.44], [1.9, 8.34, 22.44], [6.96, -0.42, 22.44], [2.57, 2.06, 22.78], [7.63, 2.06, 22.78], [5.1, 6.44, 22.78], [5.28, -0.58, 23.81], [3.96, 1.52, 24.16], [1.36, 1.56, 24.25], [7.8, -0.66, 24.17], [6.41, 1.56, 24.25], [2.75, 3.8, 23.81], [1.43, 5.9, 24.16], [7.81, 3.8, 23.81], [5.28, 3.72, 24.17], [3.88, 5.94, 24.25], [2.75, 8.1, 24.17], [6.49, 5.9, 24.16], [2.53, 3.99, 13.93], [7.68, 3.99, 13.28], [5.16, -0.11, 13.41], [5.04, 2.41, 14.34], [2.15, 6.55, 13.57], [7.75, -2.16, 13.07], [5.29, 0.84, 14.7], [2.59, 5.45, 14.65], [7.82, 5.34, 14.13], [4.14, 5.78, 15.06], [1.71, 1.14, 14.9], [6.78, 0.76, 15.27], [4.12, 0.42, 15.74], [1.71, 5.31, 15.98], [6.7, 5.31, 15.34], [5.31, 5.46, 16.15], [2.64, 0.94, 16.21], [7.78, 0.95, 16.52], [4.8, 4.18, 17.01], [2.02, 8.55, 17.14], [7.47, -0.27, 17.52], [2.85, 2.35, 17.0], [7.6, 2.38, 17.25], [5.46, 6.74, 17.12], [3.71, 3.37, 17.93], [1.0, 7.73, 18.08], [6.2, -1.04, 18.17], [2.69, 4.38, 18.67], [7.59, 4.41, 18.78], [5.11, 0.01, 18.7], [4.51, 2.54, 19.06], [1.89, 6.87, 19.12], [6.82, -1.88, 19.39], [4.93, 1.17, 19.82], [2.41, 5.5, 19.81], [7.42, 5.5, 19.95], [3.82, 5.77, 20.55], [1.28, 1.41, 20.59], [6.34, 1.4, 20.56], [3.79, 0.7, 20.86], [1.27, 5.02, 20.87], [6.36, 4.94, 21.02], [5.5, -2.98, 1.0], [4.24, -0.82, 0.98], [1.73, -0.81, 1.08], [0.47, 1.41, 1.03], [6.78, -0.81, 1.08], [2.98, 1.4, 1.0], [1.71, 3.56, 0.98], [0.45, 5.78, 1.0], [5.53, 1.42, 1.02], [4.26, 3.57, 1.07], [3.0, 5.79, 1.03], [6.77, 3.56, 0.99], [6.75, 5.04, 3.08], [5.47, -1.53, 3.09], [2.96, 7.22, 3.11], [1.69, 0.66, 3.09], [0.43, 2.85, 3.11], [4.22, 0.65, 3.07], [2.94, 2.85, 3.08], [1.69, 5.04, 3.08], [6.74, 0.67, 3.08], [5.49, 2.85, 3.1], [4.22, 5.04, 3.08], [0.42, 7.23, 3.09], [0.4, 8.7, 5.17], [6.72, -2.26, 5.16], [4.19, 6.48, 5.15], [2.92, -0.08, 5.15], [1.66, 2.12, 5.16], [5.45, -0.08, 5.15], [4.18, 2.11, 5.13], [2.92, 4.31, 5.14], [0.38, 4.32, 5.15], [6.72, 2.12, 5.16], [5.45, 4.31, 5.16], [1.65, 6.5, 5.15], [1.63, 7.96, 7.24], [0.37, 1.4, 7.25], [5.44, 5.76, 7.23], [4.16, -0.85, 7.2], [2.89, 1.37, 7.2], [6.68, -0.8, 7.25], [5.42, 1.38, 7.19], [4.15, 3.57, 7.18], [1.59, 3.6, 7.19], [0.34, 5.79, 7.25], [6.71, 3.59, 7.22], [2.87, 5.76, 7.21], [2.84, 7.2, 9.3], [1.58, 0.67, 9.34], [6.67, 5.04, 9.35], [5.42, -1.55, 9.34], [4.13, 0.57, 9.18], [0.33, 2.85, 9.35], [6.62, 0.66, 9.32], [5.41, 2.85, 9.2], [2.79, 2.84, 9.17], [1.56, 5.08, 9.29], [0.35, 7.24, 9.37], [4.14, 5.03, 9.21], [4.13, 6.43, 11.26], [2.84, -0.07, 11.26], [0.3, 8.62, 11.42], [6.62, -2.27, 11.46], [5.36, -0.06, 11.42], [0.31, 4.36, 11.31], [6.56, 2.12, 11.32], [4.04, 2.06, 11.04], [2.83, 4.31, 11.17], [1.61, 6.48, 11.57], [5.29, 4.26, 11.32], [3.62, 7.65, 13.35], [1.6, 2.14, 11.55], [3.83, 3.03, 13.21]]}, "notes_on_the_results": {"doubts": ["For Ti in place of Cu, with one Cu vacancy, at the interface: at its highest point along [-101] the two sides have sheared by 0.4 Å, which one defect couldn't do to a wide interface, so that barrier may depend on the cell's width."]}, "run_times": ["search for forms and paths on the learned potential PET-MAD, 21 runs (107 to 139 atoms): 2 to 3,021 s each on 8 vCPUs (AMD EPYC, AMD EPYC 9755, Intel Xeon).", "search for forms and paths on the learned potential PET-MAD, 3 runs (137 to 139 atoms): 1,773 to 4,576 s each on 16 vCPUs (AMD EPYC 9755, Intel Xeon).", "force constants on the learned potential PET-MAD, from which DFT's optimiser starts, 22 runs (137 to 139 atoms): 39 to 185 s each on 8 vCPUs (AMD EPYC, AMD EPYC 9755, Intel Xeon).", "r²SCAN relaxations of forms, paths and saddles in the DFT code, 27 runs (137 to 139 atoms): 19 to 495 s each on one H100.", "r²SCAN single point, with a search for lower electronic states, in the DFT code, 25 runs (107 to 139 atoms): 31 to 56 s each on one H100.", "PBEsol stresses of the perfect crystal, for its lattice, in the DFT code (1 atoms): 4 s on 16 vCPUs (AMD EPYC).", "PBEsol single point, with a search for lower electronic states, in the DFT code, 13 runs (107 to 139 atoms): 24 to 50 s each on one H100.", "RPBE stresses of the perfect crystal, for its lattice, in the DFT code (1 atoms): 5 s on 16 vCPUs (AMD EPYC).", "RPBE single point, with a search for lower electronic states, in the DFT code, 13 runs (107 to 139 atoms): 26 to 53 s each on one H100.", "r²SCAN single point, with a search for lower electronic states, in the DFT code (138 atoms): 46 s on one H200.", "PBEsol single point, with a search for lower electronic states, in the DFT code (138 atoms): 27 s on one H200.", "RPBE single point, with a search for lower electronic states, in the DFT code (138 atoms): 26 s on one H200.", "r²SCAN relaxations of forms, paths and saddles in the DFT code, 10 runs (107 to 108 atoms): 288 to 1,423 s each on 16 vCPUs (AMD EPYC 9755, Intel Xeon 6975P-C, Intel Xeon Platinum 8259CL).", "r²SCAN single point, with a search for lower electronic states, in the DFT code (108 atoms): 441 s on 16 vCPUs (AMD EPYC).", "PBEsol single point, with a search for lower electronic states, in the DFT code (108 atoms): 281 s on 16 vCPUs (AMD EPYC).", "RPBE single point, with a search for lower electronic states, in the DFT code (108 atoms): 298 s on 16 vCPUs (AMD EPYC)."]}